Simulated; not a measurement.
{"formula": "Cu2CoSnS4", "space_group": "I-42m", "property": "the optical frequencies, with the atoms that move in each", "method": {"name": "lattice dynamics at Γ, starting from the crystal as relaxed in revPBE+D3", "program": "our DFT code", "run_in": "revPBE+D3", "as_run": ["Our DFT code calculated the vibrations at Γ by perturbation theory in revPBE+D3, for the relaxed crystal, in its magnetic order and averaged over that order's domains."], "in_general": "The harmonic frequencies at the zone centre of the primitive cell are calculated in the ground state's own method and magnetic order, for a metal or an insulator. They leave out the longitudinal shift, anharmonicity and the rest of the zone, so they can't show that a crystal is stable. Against 15 or more crystals' measurements, r²SCAN's and HSE06's highest frequency was typically 2 or 3% off, more if soft. Our DFT code gives the force constants, or VASP the forces on displaced atoms, from which our own scripts take them. The scripts impose the crystal's symmetry and the acoustic sum rule, and find the modes."}, "notes": ["Our DFT code calculated the vibrations at Γ by perturbation theory in revPBE+D3, for the relaxed crystal, in its magnetic order and averaged over that order's domains."], "caution": "Some of these results are doubtful; see the notes after them.", "structure": {"cell": {"a": 5.317, "c": 10.507}, "sites": [["Cu", "4d", 0, 0.5, 0.25], ["Co", "2a", 0, 0, 0], ["Sn", "2b", 0, 0, 0.5], ["S", "8i", 0.2305, 0.2305, 0.1317]], "relaxed_in": "revPBE+D3", "starting_structure": "a measured one from the Crystallography Open Database"}, "values": {"lowest_optical_vibration_at_Γ_in_cm⁻¹": 73, "highest_vibration_at_Γ_without_the_longitudinal_shift_in_cm⁻¹": 352}, "notes_on_the_results": {"notes": ["Optical vibrations at Γ in cm⁻¹, each with the element that has the largest share of its kinetic energy: 73 (×2, 44% Cu), 85 (87% Cu), 102 (×2, 45% Cu), 103 (50% Sn), 177 (65% Cu), 181 (×2, 51% Cu), 283 (100% S), 286 (×2, 71% S), 300 (100% S), 325 (67% S), 327 (87% S), 327 (100% S), 329 (×2, 82% S), 343 (×2, 74% S), 352 (76% S). In a polar crystal these are the transverse frequencies.", "Each element's frequency in cm⁻¹, if one of its atoms moved in every primitive cell, all in step, with the other atoms held, as a root mean square over sites and directions: Cu 155, Co 213, Sn 161 and S 291. The root mean square of all the frequencies at Γ, with the three acoustic ones as zero, is 239 cm⁻¹."], "on_the_method": {"caveats": ["D3's coefficients change steeply with this crystal's size, which may have given it a false cell, energy, modulus or magnetic order."]}}, "run_times": {"this_calculation": ["Our DFT code, revPBE+D3 DFPT Γ-point phonons with their ground state (16 atoms, 144 k-points, spin-polarised): 40 min on 16 vCPUs (AMD EPYC)."]}}